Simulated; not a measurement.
{"material": "amorphous SiO₂/largely crystalline HfO₂ with an oxide layer of 75% Sc and 25% Bi", "family": "dipole layers between amorphous silica and largely crystalline hafnia", "design": {"dopant": "Bi", "codopant": "Sc", "share": 75}, "added_cations_1e14_per_cm2": {"Bi": 1.81, "Sc": 5.44}, "method": "Learned potentials made this structure. NEP89 quenched the two films, and PET-MAD relaxed them, and then, with every mass set to 25 u, melted the middle of the stack at 5000 K, held it at 3200 K for 4.5 ps, cooled it to 1400 K in 9 ps and then to 100 K, and relaxed it. r²SCAN at 500 eV (PAW, Γ point, dipole correction) then relaxed it for up to 12 steps, towards 0.12 eV/Å. Atoms tagged 0 stayed where the potentials put them, and those tagged 2 moved as one body. The undoped stacks' and crystalline oxides' values were calculated beforehand in the DFT code, with the same PAW files. A threshold shift is the vacuum step of a blank, which is the same stack with a layer of HfO₂, less this stack's.", "check_against_measurements": "This method missed its check: for six elements, differences between mean shifts were 0.32 V off, where 0.25 was allowed and predicting no change gives 0.44. That supports a large change's direction, and not its size. The other quantities are unchecked. No measured shift was compared for Bi. Measured with Sc alone, in other stacks: −0.05 V for a whole film of its oxide, with fixed charge taken out (Adachi et al., ECS Transactions 11(4), 157, 2007).", "limits": "There is no silicon channel, gate metal or fixed charge, and the layer was put at the interface by hand. The potentials have no explicit long-range electrostatics. PET-MAD's energies favour large dipoles more than r²SCAN's do, so it probably exaggerates differences between layers. The slab's free faces can set its gap. The melt's height is fixed by an assumed volume for each oxide, which the added thickness mostly repeats.", "note": "This is one small glass. Its step scatters from glass to glass by 0.6 to 1.2 V, depending on the layer, so only the mean of many is a prediction. A state's shares are as the DFT code divides it among the atoms, and another division would give other shares.", "zero_of_the_shifts": "The blank only adds HfO₂ to HfO₂, which should shift nothing, yet its vacuum step lies 0.26 ± 0.05 V from that of the stack with no layer, for an unknown cause. So the zero of these shifts is unsure by about that much, and those from the blank were mostly more negative than the measured ones.", "threshold_shift_of_all_cells_V": {"mean": -0.292, "standard_error": 0.066, "cells": 126, "mean_from_the_stack_with_no_layer": -0.022}, "r2SCAN": {"vacuum_step_hafnia_less_silica_eV": -1.522, "slab_gap_eV": 3.947, "highest_filled_state_shares": {"Si": 0.0, "O": 0.95, "Hf": 0.04, "Bi": 0.0, "Sc": 0.0}, "lowest_empty_state_shares": {"Si": 0.01, "O": 0.45, "Hf": 0.12, "Bi": 0.38, "Sc": 0.03}, "threshold_shift_V": -0.262, "largest_force_left_eV_per_angstrom": 0.113, "dopants": {"Bi": {"effective_coordination_number": 3.5, "oxygen_bond_angstrom": 2.172, "share_of_its_oxygens_on_Si": 0.29, "share_of_its_oxygens_on_Hf": 0.86}, "Sc": {"effective_coordination_number": 4.37, "oxygen_bond_angstrom": 2.05, "share_of_its_oxygens_on_Si": 0.42, "share_of_its_oxygens_on_Hf": 0.58}}, "Si_O_Si_bridges": 42, "oxygens_on_one_Si": 13, "O_O_bonds": 0}, "structure_from_the_learned_potentials": {"cell_angstrom": [10.5, 10.5, 29.0], "elements": "Si Si Si O O Si O Si O O O O O Si O Si O Si O O O Si O O Si O O O O O Si Si Si O Si Si O Si O O O O Si O Si O O O O O Si Si O O O Si Si O O O Si O O Si O O O O O O O O O O Hf O Hf Hf Hf O O Hf O O O O O O Hf Hf O Hf Hf O O Hf Hf O O Hf Hf Hf O O O Hf O Hf O Hf Hf O O O O O Hf O O Hf O O O O O O O O O O Hf O O O O O Hf O O Hf O O O Hf O Bi Sc O O O Sc O O Sc Sc O O O Sc O Bi O O Sc", "tags": "01111111100001010101110111110010001100111110011111000000000100001001011121112222112112211221212212122121211122121112112211112121121122212122222111111111111111111111", "positions_angstrom": [[6.223, 4.49, 6.535], [5.958, 4.267, 9.612], [8.416, 2.737, 10.753], [2.907, 2.229, 11.681], [10.275, 1.09, 14.729], [1.38, 5.687, 10.524], [1.105, 4.946, 9.122], [1.245, 4.728, 14.981], [10.375, 5.903, 11.151], [4.187, 0.811, 5.885], [7.568, 8.087, 5.986], [6.368, 3.982, 8.063], [7.666, 4.291, 5.787], [4.36, 4.336, 14.36], [9.73, 7.758, 7.467], [5.765, 9.393, 11.85], [4.166, 2.169, 8.079], [6.396, 9.986, 16.373], [9.373, 4.705, 7.722], [8.584, 2.709, 12.385], [4.406, 10.243, 12.469], [3.118, 0.567, 11.562], [4.89, 8.663, 6.34], [8.763, 6.855, 12.9], [9.383, 7.163, 11.431], [5.934, 5.835, 9.895], [8.089, 7.301, 10.441], [6.787, 10.222, 10.887], [3.679, 10.112, 8.178], [10.27, 10.38, 7.195], [7.419, 0.089, 9.421], [9.988, 9.17, 8.209], [6.169, 7.696, 6.795], [6.127, 0.39, 8.36], [6.52, 7.307, 9.927], [3.581, 3.683, 11.479], [9.416, 6.224, 5.438], [9.2, 7.764, 5.933], [9.726, 3.427, 10.098], [2.381, 4.786, 11.408], [5.915, 1.899, 17.581], [10.456, 8.468, 11.296], [1.354, 8.644, 10.347], [8.571, 9.499, 8.886], [10.389, 3.931, 8.734], [5.469, 8.106, 10.895], [8.249, 1.422, 9.822], [7.107, 3.652, 10.554], [2.036, 7.172, 10.371], [2.812, 4.83, 14.586], [9.216, 4.729, 6.091], [3.746, 9.859, 6.558], [6.428, 7.874, 8.419], [5.076, 3.48, 5.93], [2.205, 9.547, 6.018], [0.645, 10.102, 5.862], [0.906, 2.618, 6.192], [0.977, 9.071, 8.829], [0.717, 1.18, 5.39], [4.526, 3.749, 10.164], [3.995, 2.358, 6.459], [5.842, 6.102, 6.497], [2.51, 2.918, 6.066], [4.596, 0.791, 8.841], [4.311, 0.796, 10.379], [0.59, 2.769, 7.812], [10.373, 3.712, 5.516], [2.283, 9.842, 10.825], [10.183, 8.895, 5.167], [5.312, 5.556, 14.913], [6.379, 8.923, 13.228], [4.518, 4.077, 12.767], [9.84, 4.496, 22.011], [8.162, 3.263, 15.029], [1.242, 4.367, 18.211], [8.399, 6.333, 15.516], [1.092, 0.361, 22.304], [6.34, 8.269, 23.401], [2.836, 3.022, 23.403], [6.34, 9.743, 22.012], [6.009, 6.811, 18.166], [9.974, 1.49, 19.486], [6.34, 1.77, 21.818], [1.126, 0.406, 20.222], [10.198, 5.674, 17.936], [4.588, 1.726, 23.776], [1.09, 1.731, 23.776], [7.496, 3.186, 19.296], [6.338, 1.569, 19.611], [9.84, 3.024, 23.404], [2.842, 9.746, 22.018], [9.961, 7.351, 16.565], [6.337, 3.021, 23.403], [8.029, 5.802, 20.116], [1.09, 6.979, 23.777], [9.843, 8.273, 23.405], [3.378, 10.326, 14.377], [2.84, 1.773, 21.818], [2.459, 1.07, 15.664], [4.59, 0.359, 22.303], [4.588, 5.607, 22.297], [9.826, 6.782, 19.64], [6.343, 7.019, 21.814], [4.915, 3.155, 19.823], [8.086, 1.726, 23.774], [1.718, 9.656, 18.682], [2.587, 5.846, 17.952], [3.137, 2.085, 19.738], [8.091, 6.976, 23.77], [1.089, 5.612, 22.3], [6.312, 4.86, 19.352], [1.086, 4.173, 23.83], [2.331, 8.74, 14.538], [1.105, 2.867, 19.557], [4.629, 0.564, 20.23], [4.589, 4.167, 23.824], [6.559, 6.343, 16.271], [1.09, 5.55, 20.127], [9.846, 1.775, 21.82], [2.841, 8.271, 23.403], [3.059, 3.195, 17.914], [9.565, 2.498, 17.717], [1.068, 8.062, 19.772], [8.165, 0.649, 20.093], [8.088, 4.168, 23.826], [4.571, 5.85, 20.173], [9.842, 9.746, 22.017], [1.029, 3.697, 16.228], [9.13, 7.99, 18.246], [6.339, 4.493, 22.011], [2.772, 6.781, 19.725], [6.714, 4.63, 17.33], [4.592, 6.974, 23.77], [2.839, 7.022, 21.816], [9.851, 7.025, 21.817], [7.46, 0.511, 15.688], [8.089, 5.608, 22.299], [4.606, 2.979, 15.184], [2.837, 4.495, 22.015], [8.09, 0.357, 22.303], [4.592, 9.416, 23.828], [8.089, 9.418, 23.829], [1.092, 9.421, 23.833], [4.05, 1.877, 16.76], [1.028, 6.258, 15.558], [5.716, 8.488, 19.431], [8.794, 4.563, 13.693], [4.87, 10.427, 15.853], [1.306, 8.363, 17.094], [9.875, 8.669, 15.083], [0.532, 1.632, 16.407], [0.206, 0.289, 17.916], [0.182, 4.444, 13.838], [7.667, 2.876, 17.007], [0.283, 9.9, 13.749], [6.698, 8.431, 15.864], [3.06, 0.681, 18.261], [6.388, 9.934, 18.018], [8.079, 8.434, 14.084], [3.573, 8.442, 18.861], [2.825, 7.298, 16.149], [8.907, 10.076, 13.15], [2.073, 0.389, 12.973], [8.432, 1.342, 14.058]]}, "structure_after_r2SCAN": {"cell_angstrom": [10.5, 10.5, 29.0], "elements": "Si Si Si O O Si O Si O O O O O Si O Si O Si O O O Si O O Si O O O O O Si Si Si O Si Si O Si O O O O Si O Si O O O O O Si Si O O O Si Si O O O Si O O Si O O O O O O O O O O Hf O Hf Hf Hf O O Hf O O O O O O Hf Hf O Hf Hf O O Hf Hf O O Hf Hf Hf O O O Hf O Hf O Hf Hf O O O O O Hf O O Hf O O O O O O O O O O Hf O O O O O Hf O O Hf O O O Hf O Bi Sc O O O Sc O O Sc Sc O O O Sc O Bi O O Sc", "tags": "01111111100001010101110111110010001100111110011111000000000100001001011121112222112112211221212212122121211122121112112211112121121122212122222111111111111111111111", "positions_angstrom": [[6.223, 4.49, 6.535], [5.992, 4.232, 9.62], [8.449, 2.707, 10.754], [2.931, 2.188, 11.704], [10.588, 0.902, 14.732], [1.457, 5.656, 10.542], [1.12, 4.927, 9.145], [1.609, 4.521, 14.932], [10.485, 5.858, 11.248], [4.187, 0.811, 5.885], [7.568, 8.087, 5.986], [6.368, 3.982, 8.063], [7.666, 4.291, 5.787], [4.707, 4.105, 14.289], [9.73, 7.758, 7.467], [5.929, 9.371, 11.843], [4.166, 2.169, 8.079], [6.757, 9.695, 16.316], [9.373, 4.705, 7.722], [8.693, 2.62, 12.372], [4.547, 10.178, 12.382], [3.198, 0.526, 11.589], [4.89, 8.663, 6.34], [8.835, 6.887, 12.908], [9.468, 7.118, 11.439], [6.031, 5.796, 9.913], [8.217, 7.223, 10.385], [6.876, 10.25, 10.877], [3.679, 10.112, 8.178], [10.27, 10.38, 7.195], [7.446, 0.113, 9.39], [9.988, 9.17, 8.209], [6.169, 7.696, 6.795], [6.127, 0.39, 8.36], [6.636, 7.26, 9.904], [3.649, 3.621, 11.461], [9.416, 6.224, 5.438], [9.2, 7.764, 5.933], [9.722, 3.46, 10.102], [2.486, 4.77, 11.42], [6.451, 1.635, 17.469], [10.529, 8.414, 11.276], [1.4, 8.623, 10.326], [8.571, 9.499, 8.886], [10.389, 3.931, 8.734], [5.658, 8.057, 10.939], [8.312, 1.426, 9.766], [7.096, 3.559, 10.578], [2.093, 7.15, 10.336], [3.194, 4.67, 14.59], [9.216, 4.729, 6.091], [3.746, 9.859, 6.558], [6.428, 7.874, 8.419], [5.076, 3.48, 5.93], [2.205, 9.547, 6.018], [0.645, 10.102, 5.862], [0.906, 2.618, 6.192], [0.977, 9.071, 8.829], [0.717, 1.18, 5.39], [4.538, 3.73, 10.115], [3.995, 2.358, 6.459], [5.842, 6.102, 6.497], [2.51, 2.918, 6.066], [4.596, 0.791, 8.841], [4.332, 0.802, 10.375], [0.59, 2.769, 7.812], [10.373, 3.712, 5.516], [2.288, 9.835, 10.862], [10.183, 8.895, 5.167], [5.742, 5.255, 14.841], [6.521, 9.007, 13.266], [4.707, 3.919, 12.685], [10.381, 4.156, 21.945], [8.562, 3.059, 15.071], [1.687, 4.065, 18.184], [8.829, 5.967, 15.53], [1.632, 0.021, 22.238], [6.881, 7.929, 23.335], [3.377, 2.682, 23.337], [6.881, 9.403, 21.946], [6.544, 6.546, 18.149], [10.516, 1.205, 19.448], [6.88, 1.43, 21.752], [1.672, 0.09, 20.156], [10.698, 5.451, 17.874], [5.129, 1.386, 23.71], [1.63, 1.391, 23.71], [7.984, 2.909, 19.245], [6.847, 1.256, 19.53], [10.38, 2.684, 23.338], [3.382, 9.406, 21.952], [10.373, 7.154, 16.495], [6.877, 2.681, 23.337], [8.572, 5.492, 20.058], [1.631, 6.639, 23.711], [10.384, 7.934, 23.339], [3.766, 10.103, 14.337], [3.381, 1.433, 21.752], [2.887, 0.846, 15.666], [5.13, 0.019, 22.237], [5.128, 5.267, 22.231], [10.334, 6.52, 19.567], [6.884, 6.679, 21.748], [5.408, 2.811, 19.76], [8.626, 1.386, 23.708], [2.224, 9.376, 18.587], [3.036, 5.555, 17.868], [3.629, 1.772, 19.688], [8.631, 6.636, 23.704], [1.63, 5.272, 22.234], [6.82, 4.606, 19.336], [1.626, 3.833, 23.764], [2.772, 8.497, 14.484], [1.628, 2.579, 19.574], [5.176, 0.212, 20.162], [5.129, 3.827, 23.758], [6.97, 6.053, 16.222], [1.61, 5.247, 20.065], [10.386, 1.435, 21.754], [3.381, 7.931, 23.337], [3.513, 2.914, 17.871], [10.14, 2.33, 17.745], [1.596, 7.771, 19.684], [8.69, 0.36, 20.018], [8.629, 3.828, 23.76], [5.067, 5.527, 20.102], [10.383, 9.406, 21.95], [1.463, 3.48, 16.169], [9.589, 7.748, 18.214], [6.88, 4.153, 21.945], [3.274, 6.475, 19.638], [7.114, 4.362, 17.318], [5.132, 6.634, 23.704], [3.379, 6.683, 21.75], [10.391, 6.685, 21.751], [7.851, 0.052, 15.485], [8.629, 5.268, 22.233], [4.956, 2.719, 15.068], [3.377, 4.155, 21.949], [8.63, 0.017, 22.237], [5.133, 9.076, 23.762], [8.629, 9.078, 23.763], [1.633, 9.081, 23.767], [4.529, 1.635, 16.707], [1.389, 6.06, 15.469], [6.18, 8.236, 19.373], [9.112, 4.46, 13.796], [5.242, 10.174, 15.845], [1.732, 8.117, 17.005], [10.162, 8.474, 15.017], [0.993, 1.41, 16.34], [0.717, 0.052, 17.858], [0.506, 4.244, 13.822], [8.188, 2.711, 17.069], [0.567, 9.742, 13.7], [6.987, 8.118, 15.827], [3.595, 0.391, 18.206], [6.845, 9.68, 17.956], [8.289, 8.526, 14.068], [4.069, 8.129, 18.739], [3.241, 7.013, 16.041], [9.219, 10.012, 13.064], [2.334, 0.274, 13.077], [8.752, 1.233, 14.015]]}, "run_times": ["melt and quench of 2 cells with the learned potential PET-MAD, 64 runs (164 atoms): 3,296 to 5,388 s each on 4 vCPUs (AMD EPYC).", "r²SCAN relaxation, 126 runs (164 atoms): 92 to 1,962 s each on 16 vCPUs (AMD EPYC, Intel Xeon).", "HSE06 single point, 4 runs (164 atoms): 405 to 858 s each on 16 vCPUs (AMD EPYC, Intel Xeon)."]}